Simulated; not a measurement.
{"formula": "BaAg2(CO3)2", "space_group": "P-3", "property": "effective masses", "method": {"name": "r²SCAN+rVV10 without spin–orbit coupling or phonons, as the bare bands' conductivity masses, averaged over each edge's carriers at 300 K", "program": "The DFT code and BoltzTraP2 26.3.1", "known_error": "We have no test on bands as narrow as its holes', whose masses depend strongly on the functional, and whose real carriers often hop as small polarons, while in our tests the electrons' masses of 12 semiconductors were 8% off HSE06's."}, "notes": ["A carrier's mass is the harmonic mean over directions.", "The distance to the next band is the least at one k-point, among the states within 0.1 eV of the edge.", "The remaining notes are on the crystal's structure and ground state.", "r²SCAN+rVV10 puts Cu's and Ag's filled d levels too high, so such a compound's gap is typically 0.8 to 1.5 eV too narrow, and can close."], "caution": "Some of these results are doubtful; see the notes after them.", "values": {"electron_mass_mₑ": 0.67, "electron_masses_by_direction_mₑ": {"in the ab plane": 0.58, "along c": 0.97}, "electron_density_of_states_mass_mₑ": 0.68, "effective_density_of_conduction_states_at_300_K_per_cm3": 1.4e+19, "conduction_bottom_at": "Γ", "distance_to_the_next_conduction_band_eV": 2.15, "hole_mass_mₑ": 5.1, "hole_masses_by_direction_mₑ": {"in the ab plane": 3.6, "along c": 30}, "hole_density_of_states_mass_mₑ": 14, "effective_density_of_valence_states_at_300_K_per_cm3": 1.3e+21, "valence_top_at": "L", "distance_to_the_next_valence_band_eV": 0.0}, "structure": {"cell": {"a": 5.559, "c": 6.161}, "sites": [["Ag", "2d", "1/3", "2/3", 0.2919], ["Ba", "1a", 0, 0, 0], ["C", "2d", "1/3", "2/3", 0.7444], ["O", "6g", 0.1117, 0.4261, 0.7451]], "relaxed_in": "r²SCAN+rVV10", "starting_structure": "a calculated one from the Alexandria database"}, "ground_state": {"method": "r²SCAN+rVV10", "program": "dft", "energy_above_hull_meV_per_atom": 121, "magnetic_order": "none"}, "notes_on_the_results": {"notes": ["With spin–orbit coupling the valence top is at H, so the holes' masses may differ from these."]}, "run_times": {"this_property": ["r²SCAN+rVV10 single point with band energies (11 atoms, 4×4×4 k-mesh, bands at 68 k-points): 14 s on 4 vCPUs (AMD EPYC).", "r²SCAN+rVV10 single point with band energies, 4 runs (11 atoms, 4×4×4 k-mesh): from 8 s (bands at 94 k-points) to 12 s (bands at 320 k-points) on 16 vCPUs (AMD EPYC), summing to 40 s.", "BoltzTraP2, band interpolation and Boltzmann transport (11 atoms, 3 bands, 424 irreducible k-points): 8 s on 4 vCPUs (AMD EPYC).", "Together these used 12 vCPU-minutes."]}}